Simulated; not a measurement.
{"formula": "Lu3Co11B4", "space_group": "P6/mmm", "property": "magnetic ground state among collinear orders", "method": {"name": "r²SCAN", "program": "dft", "known_error": "On metals of V to Ni other than oxides and halides in our tests, it told rightly whether a magnet has a net moment or is an antiferromagnet in 82 of 96, made strong magnets' net moments 14% too large on average, and gave moments to 13 of 22 that have no magnetic order. Its competing phases and elements may have used any of our builds. Put on one zero, their energies agreed within 0.13 meV per atom in nine of ten, but about one magnetic run in fifty ended in another state."}, "notes": ["The moments are spins alone, and a site's is that within a sphere whose radius is about 0.4 of its atom's shortest bond.", "A label such as Lu1 counts that element's sites, in the structure's order.", "Moments that are too large can reverse the polarisation's sign, as they do in iron.", "r²SCAN puts the magnetic metals Cr, Fe and Co too low in energy beside many of their compounds, so one that has been made can seem unstable, most of all where that element is among its competing phases.", "In our tests r²SCAN made most magnetic metals' net moments too large, a few by over half. A weak moment can be several times too large, and even a large one may not be real."], "caution": "Some of these results are doubtful; see the notes after them.", "values": {"magnetic_order": "ferromagnetic", "kind_of_order_is_decided_in_this_method": false, "net_moment_μB_per_formula_unit": 10.56, "magnetisation_T": 0.6, "site_moments_μB": {"Lu1": -0.19, "Lu2": -0.12, "Co1": 1.96, "Co2": 0.11, "Co3": 1.35, "B": -0.03}, "list_of_orders": [{"order": "parallel spins with another filling of the orbitals", "energy_meV_per_magnetic_atom": -6.6}, {"order": "parallel spins", "energy_meV_per_magnetic_atom": 0}, {"order": "spins opposed in none of the Co1–Co3 pairs at 2.40 Å, none of the Co3–Co3 pairs at 2.49 Å and all at 5.82 Å", "energy_meV_per_magnetic_atom": 3.3}, {"order": "spins opposed in all of the Co1–Co3 pairs at 2.40 Å, none of the Co3–Co3 pairs at 2.49 Å and none at 5.82 Å (1.1 μB on Co)", "energy_meV_per_magnetic_atom": 212}]}, "structure": {"cell": {"a": 4.972, "c": 9.65}, "sites": [["Lu", "1a", 0, 0, 0], ["Lu", "2e", 0, 0, 0.3443], ["Co", "2c", "1/3", "2/3", 0], ["Co", "3g", 0.5, 0, 0.5], ["Co", "6i", 0.5, 0, 0.1992], ["B", "4h", "1/3", "2/3", 0.3518]], "relaxed_in": "r²SCAN", "starting_structure": "a calculated one from the Materials Project"}, "ground_state": {"method": "r²SCAN", "program": "dft", "energy_above_hull_meV_per_atom": 31}, "notes_on_the_results": {"notes": ["By their coarse meshes of k-points, the list's energies can be several meV off.", "The polarisation is averaged over about 0.1 eV, and is negative since it favours the minority spin.", "The magnetic order is undecided, since the lowest states are too close to rank with confidence. One of them has opposed spins and no net moment, and the values are for another.", "This is the lowest state found from 27 collinear starts. The list's distances and energies, per magnetic atom, are from rougher runs with fewer k-points, on the structure relaxed from parallel spins. With the two compared states relaxed and with the full k-points, the best other state lies 2.0 meV per magnetic atom higher. The list leaves out further states, from +91 up. The atoms that count as magnetic here are 8/11 of the Co."]}}